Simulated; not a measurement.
{"formula": "BaMgGa2Al", "space_group": "I-4m2", "property": "Bader charges", "method": {"name": "r²SCAN, with Bader's analysis of the density", "program": "our DFT code", "known_error": "In our tests on over 100 crystals, our DFT code's and VASP's mean charges of an element differed by 0.01 e in the median, and by about 0.3 e at most, in perchlorates, where our DFT code's match a calculation with all the electrons."}, "notes": ["A Bader charge is not an oxidation state: in a salt it's usually smaller, and in an alloy it also counts how the atoms share the space.", "Our own script averages the atoms' charges, and gives any maximum of the density on a bond between two like atoms of a non-metal or metalloid to those atoms.", "Electrons between the atoms, as in an electride, count as an atom's unless the density has a maximum there."], "structure": {"cell": {"a": 4.546, "c": 11.557}, "sites": [["Ba", "2a", 0, 0, 0], ["Mg", "2c", 0, 0.5, 0.25], ["Ga", "4e", 0, 0, 0.3851], ["Al", "2d", 0, 0.5, 0.75]], "relaxed_in": "r²SCAN", "starting_structure": "a calculated one from the Open Quantum Materials Database"}, "values": {"mean_charges_e": {"Ba": 1.17, "Mg": 1.43, "Ga": -1.48, "Al": 0.35}, "mean_basin_volumes_Å3": {"Ba": 27.2, "Mg": 7.9, "Ga": 32.0, "Al": 20.4}}, "ground_state": {"method": "r²SCAN", "program": "our DFT code", "energy_above_hull_meV_per_atom": 0, "magnetic_order": "none"}, "run_times": {"this_property": ["Our DFT code, r²SCAN single point with Bader charges (5 atoms, 864 k-points): 17 s on 4 vCPUs (AMD EPYC)."]}}